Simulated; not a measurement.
{"formula": "MgBe2S3", "space_group": "Cc", "property": "lattice thermal conductivity", "of": {"temperature_K": 600}, "method": {"name": "the phonons' Boltzmann equation with three-phonon, four-phonon and isotope scattering, and wave-like tunnelling between branches, on forces from r²SCAN", "program": "The DFT code, phono3py 4.13 and FourPhonon 1.3, with our own scripts for the force constants", "known_error": "In our test of r²SCAN near 300 K on 44 crystals that are bonded in three dimensions, it lay typically 13% above single crystals' measured values and 50% above polycrystals', and one in ten was off by a factor of 2."}, "notes": ["Mg and Be are ordered here on sites with like surroundings, over which a real sample may mix them at random. The conductivity is the ordered model's. Scattering by disorder is left out, so the disordered alloy's may be several times lower, above all where it mixes unlike masses.", "The conductivity is a mean over directions, for the perfect lattice as it is at 0 K, whether or not that survives to this temperature.", "The force constants were fitted to the forces in 142 randomly displaced supercells, with Born charges found by perturbation theory with r²SCAN.", "The strongest bonds set the cubic forces' share, which says little of a loosely held atom.", "The carriers' medians are weighted by the heat that each mode carries, and that of the free path needn't be the product of the other two. These medians follow whichever modes still carry the heat, so more scattering can raise them.", "Branches are counted from the lowest at each wavevector.", "The phonons' mesh has 810 wavevectors, and a listed mode's share of the heat is that of all its equivalent wavevectors together. The modes nearest Γ also stand for the longer waves that the mesh misses, so their shares, and those of the lowest frequencies, depend on the mesh.", "Tunnelling between branches is in the conductivity, and is left out of the shares of the heat and of the medians.", "The grains' walls are taken to scatter every phonon. The values by axis within one grain have the bulk crystal's tunnelling.", "An element's sites are numbered in the order in which the structure lists them.", "Wavevectors q are in the reciprocal axes of the conventional cell.", "The remaining notes are on the crystal's structure and ground state.", "The gap in r²SCAN is typically 20 to 30% too narrow, by our tests."], "structure": {"cell": {"a": 6.264, "b": 10.977, "c": 6.203, "beta": 108.31}, "sites": [["Mg", "4a", 0, 0.0883, 0], ["Be", "4a", 0.0028, 0.4168, 0.994], ["Be", "4a", 0.4956, 0.243, 0.9931], ["S", "4a", 0.3538, 0.3978, 0.0944], ["S", "4a", 0.3583, 0.2302, 0.627], ["S", "4a", 0.4072, 0.0803, 0.1303]], "relaxed_in": "r²SCAN", "starting_structure": "a calculated one from the Alexandria database"}, "values": {"conductivity_W_per_m_K": 9.6, "conductivity_by_axis_W_per_m_K": {"a": 9.7, "b": 9.7, "c": 9.7}, "isotopically_pure_conductivity_W_per_m_K": 9.7, "conductivity_in_100_nm_grains_W_per_m_K": 6.2, "conductivity_by_axis_within_one_100_nm_grain_W_per_m_K": {"a": 6.3, "b": 6.1, "c": 6.3}, "frequency_below_which_heat_is_carried_in_100_nm_grains_cm-1": {"50%": 105, "90%": 258}, "percent_of_heat_by_the_lowest_three_branches_in_100_nm_grains": 61, "lattice_thermal_diffusivity_mm2_per_s": 4.2, "isochoric_heat_capacity_MJ_per_m3_K": 2.3, "heat_carriers": {"median_free_path_nm": 46, "median_speed_km_per_s": 4.0, "median_lifetime_ps": 9.4, "percent_of_heat_capacity_that_carries_half_the_heat": 0.92}, "frequency_below_which_heat_is_carried_cm-1": {"50%": 81, "90%": 235}, "percent_of_heat_by_frequency_cm-1": {"0 to 50": 23, "50 to 100": 39, "100 to 150": 16, "150 to 200": 6, "200 to 250": 8, "250 to 300": 5, "over 300": 3}, "percent_of_heat_by_branch": {"1": 29, "2": 22, "3": 23, "4": 3, "5": 2, "6": 1, "7 to 36": 20}, "modes_that_carry_the_most_heat": [{"branch": 3, "at": "q = (0, 1/5, 0)", "equivalent_wavevectors": 2, "frequency_cm-1": 49, "speed_km_per_s": 8.0, "lifetime_ps": 44, "percent_of_heat": 2.8}, {"branch": 3, "at": "q = (0, 1/5, 1/9)", "equivalent_wavevectors": 4, "frequency_cm-1": 68, "speed_km_per_s": 7.7, "lifetime_ps": 19, "percent_of_heat": 2.0}, {"branch": 1, "at": "q = (1/9, 1/5, 0)", "equivalent_wavevectors": 4, "frequency_cm-1": 36, "speed_km_per_s": 4.8, "lifetime_ps": 47, "percent_of_heat": 1.9}, {"branch": 3, "at": "q = (1/9, 1/5, 0)", "equivalent_wavevectors": 4, "frequency_cm-1": 69, "speed_km_per_s": 7.8, "lifetime_ps": 17, "percent_of_heat": 1.8}, {"branch": 3, "at": "q = (1/9, 0, −1/9)", "equivalent_wavevectors": 2, "frequency_cm-1": 52, "speed_km_per_s": 7.0, "lifetime_ps": 34, "percent_of_heat": 1.7}, {"branch": 3, "at": "q = (0, 0, 1/9)", "equivalent_wavevectors": 2, "frequency_cm-1": 51, "speed_km_per_s": 7.8, "lifetime_ps": 26, "percent_of_heat": 1.6}, {"branch": 2, "at": "q = (0, 0, 1/9)", "equivalent_wavevectors": 2, "frequency_cm-1": 27, "speed_km_per_s": 4.3, "lifetime_ps": 84, "percent_of_heat": 1.6}, {"branch": 3, "at": "q = (1/9, 0, 0)", "equivalent_wavevectors": 2, "frequency_cm-1": 53, "speed_km_per_s": 8.4, "lifetime_ps": 22, "percent_of_heat": 1.5}], "heat_capacity_weighted_anharmonic_linewidth_percent_of_frequency": 1.7, "cubic_forces_at_classical_thermal_displacements_percent_of_harmonic": 24, "four_phonon_percent_of_heat_carrying_phonons_scattering": 9, "tunnelling_percent_of_conductivity": 5}, "ground_state": {"method": "r²SCAN", "program": "dft", "energy_above_hull_meV_per_atom": 66, "magnetic_order": "none"}, "notes_on_the_results": {"notes": ["The conductivity would be 10% higher without four-phonon scattering, and 1% lower in the relaxation-time approximation.", "Our own correction for the longest sound waves, which phono3py's mesh samples poorly, gives 12% of the conductivity.", "Tunnelling isn't calculated again for the mean values without four-phonon scattering, with one isotope of each element and in grains, but is held at 0.44 W/(m K).", "By the fitted force constants, the lowest optical mode at Γ is 122 cm⁻¹, moving the atoms mostly along a, with 59% of its kinetic energy on S (29% on S3 and 19% on S1) and 35% on Mg; and the lowest mode of the waves that double the cell, at q = (0, 0, 1/2), is 90 cm⁻¹, moving the atoms mostly along a, with 65% of its kinetic energy on S (25% on S1 and 20% on S2) and 26% on Mg.", "A separate calculation of its harmonic spectrum, by frozen waves, found no imaginary mode at its own wavevectors."]}, "run_times": {"this_property": ["Drawing of randomly displaced supercells: 2 s on 4 vCPUs (AMD EPYC).", "r²SCAN single point, 116 runs: from 5 s (48 atoms, 12 k-points) to 17 s (60 atoms, 16 k-points) on 16 vCPUs (AMD EPYC), summing to 19 min.", "r²SCAN single point, 30 runs (36 atoms): from 11 s to 19 s (both of those: 12 k-points) on 4 vCPUs (AMD EPYC), summing to 7.9 min.", "r²SCAN DFPT permittivity and Born charges with their ground state (12 atoms, 60 k-points, further k-points of its own for the field's response): 15 s on 4 vCPUs (AMD EPYC 9R45).", "phono3py and FourPhonon, phonon Boltzmann transport with three-phonon scattering and randomly sampled four-phonon processes, after a fit of force constants to given forces (12 atoms, 810 three-phonon q-points): 9.5 min on 16 vCPUs (Intel Xeon).", "Together these used 8.0 vCPU-hours."]}}